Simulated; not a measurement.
{"material": "amorphous SiO₂/largely crystalline HfO₂ with an oxide layer of 75% Pa and 25% In", "family": "dipole layers between amorphous silica and largely crystalline hafnia", "design": {"dopant": "In", "codopant": "Pa", "share": 75}, "added_cations_1e14_per_cm2": {"In": 1.81, "Pa": 5.44}, "method": "Learned potentials made this structure. NEP89 quenched the two films, and PET-MAD relaxed them, and then, with every mass set to 25 u, melted the middle of the stack at 5000 K, held it at 3200 K for 4.5 ps, cooled it to 1400 K in 9 ps and then to 100 K, and relaxed it. r²SCAN at 500 eV (PAW, Γ point, dipole correction) then relaxed it for up to 12 steps, towards 0.12 eV/Å. Atoms tagged 0 stayed where the potentials put them, and those tagged 2 moved as one body. The undoped stacks' and crystalline oxides' values were calculated beforehand in the DFT code, with the same PAW files. A threshold shift is the vacuum step of a blank, which is the same stack with a layer of HfO₂, less this stack's.", "check_against_measurements": "This method missed its check: for six elements, differences between mean shifts were 0.32 V off, where 0.25 was allowed and predicting no change gives 0.44. That supports a large change's direction, and not its size. The other quantities are unchecked. No measured shift was compared for In. No measured shift was compared for Pa.", "limits": "There is no silicon channel, gate metal or fixed charge, and the layer was put at the interface by hand. The potentials have no explicit long-range electrostatics. PET-MAD's energies favour large dipoles more than r²SCAN's do, so it probably exaggerates differences between layers. The slab's free faces can set its gap. The melt's height is fixed by an assumed volume for each oxide, which the added thickness mostly repeats.", "note": "This is one small glass. Its step scatters from glass to glass by 0.6 to 1.2 V, depending on the layer, so only the mean of many is a prediction. A state's shares are as the DFT code divides it among the atoms, and another division would give other shares.", "zero_of_the_shifts": "The blank only adds HfO₂ to HfO₂, which should shift nothing, yet its vacuum step lies 0.26 ± 0.05 V from that of the stack with no layer, for an unknown cause. So the zero of these shifts is unsure by about that much, and those from the blank were mostly more negative than the measured ones. This layer's mean shift is negative from the blank and positive from the stack with no layer, so the calculation doesn't show which way it moves a threshold.", "threshold_shift_of_all_cells_V": {"mean": -0.176, "standard_error": 0.06, "cells": 127, "mean_from_the_stack_with_no_layer": 0.085}, "r2SCAN": {"vacuum_step_hafnia_less_silica_eV": -0.923, "slab_gap_eV": 2.821, "highest_filled_state_shares": {"Si": 0.0, "O": 0.93, "Hf": 0.03, "Pa": 0.04, "In": 0.01}, "lowest_empty_state_shares": {"Si": 0.0, "O": 0.12, "Hf": 0.0, "Pa": 0.87, "In": 0.0}, "threshold_shift_V": -0.482, "largest_force_left_eV_per_angstrom": 0.336, "dopants": {"In": {"effective_coordination_number": 5.1, "oxygen_bond_angstrom": 2.175, "share_of_its_oxygens_on_Si": 0.33, "share_of_its_oxygens_on_Hf": 0.33}, "Pa": {"effective_coordination_number": 5.21, "oxygen_bond_angstrom": 2.17, "share_of_its_oxygens_on_Si": 0.11, "share_of_its_oxygens_on_Hf": 0.68}}, "Si_O_Si_bridges": 45, "oxygens_on_one_Si": 6, "O_O_bonds": 0}, "structure_from_the_learned_potentials": {"cell_angstrom": [10.5, 10.5, 29.0], "elements": "Si O Si O O Si Si O Si O O O O Si O Si O O O O Si O Si O O Si Si Si O O O O Si O O Si O O O Si O O O Si O Si O O O O O O O Si Si O O O O O O O Si Si Si O Si O O Si O O O Hf O O O Hf Hf O Hf O O O O O O O O O O Hf O O O Hf O O O Hf O O O O O Hf O O O Hf O Hf O Hf Hf O Hf O O O O O Hf Hf O Hf Hf O O O Hf O Hf Hf O O Hf O O O Hf O Hf Hf Pa Pa Pa O O Pa O In O In Pa O O O O O O O O O O O O O O Pa", "tags": "00001100011011111111101000011110101011010100110101001100111000000000110012211121221212212221111111212211222122122122121112221111221221122122211111111111111111111111111111", "positions_angstrom": [[4.75, 7.036, 8.481], [2.42, 5.132, 5.735], [0.911, 1.338, 6.0], [9.968, 1.146, 5.231], [7.699, 0.549, 11.888], [7.269, 5.557, 9.167], [4.015, 5.354, 6.113], [6.361, 6.863, 8.691], [9.177, 10.267, 5.664], [10.405, 8.17, 9.874], [4.539, 0.138, 9.128], [8.077, 5.046, 7.834], [1.787, 3.05, 11.976], [3.646, 9.359, 9.743], [6.287, 4.401, 9.784], [10.459, 8.393, 11.5], [2.744, 4.803, 10.314], [1.047, 0.3, 17.206], [2.204, 8.891, 9.043], [1.42, 8.232, 12.188], [1.542, 4.681, 9.223], [4.184, 5.686, 7.722], [2.686, 9.135, 12.681], [8.884, 2.545, 7.946], [4.571, 6.675, 5.325], [6.017, 2.934, 6.088], [1.333, 4.062, 6.329], [6.797, 1.527, 12.863], [0.566, 8.26, 18.062], [10.053, 4.703, 12.17], [3.359, 9.738, 11.317], [9.097, 10.41, 7.304], [0.247, 3.405, 11.507], [2.568, 8.235, 5.344], [4.33, 2.842, 10.702], [8.727, 3.839, 6.973], [10.006, 9.91, 11.887], [6.56, 1.708, 9.792], [7.56, 3.459, 5.883], [8.871, 5.82, 11.91], [10.188, 4.301, 6.336], [6.61, 2.932, 12.033], [1.618, 2.688, 5.494], [0.97, 7.788, 8.697], [1.195, 6.203, 8.822], [9.209, 0.695, 11.308], [4.386, 8.223, 7.421], [9.879, 2.08, 11.84], [6.209, 0.022, 7.34], [9.458, 0.71, 9.708], [0.701, 8.116, 7.162], [10.209, 9.089, 5.144], [0.354, 3.807, 9.924], [3.206, 3.743, 11.469], [6.171, 10.5, 5.71], [0.667, 1.459, 7.6], [8.324, 5.853, 10.363], [3.873, 4.212, 12.855], [4.321, 7.822, 9.836], [5.818, 1.536, 5.249], [7.659, 10.104, 5.134], [1.819, 3.884, 7.85], [4.148, 8.184, 5.798], [5.887, 1.155, 8.45], [1.2, 8.951, 5.858], [4.926, 4.071, 5.696], [9.696, 1.158, 8.19], [5.078, 9.391, 5.209], [4.398, 4.377, 20.093], [5.944, 3.027, 10.565], [1.77, 10.483, 5.87], [5.759, 2.565, 7.659], [4.191, 2.934, 17.972], [4.349, 2.612, 23.442], [0.349, 9.616, 21.853], [1.597, 2.943, 18.064], [1.452, 1.009, 20.123], [2.665, 7.662, 18.01], [7.015, 7.862, 22.339], [10.447, 5.752, 15.287], [4.352, 6.111, 23.44], [3.206, 0.863, 23.863], [8.427, 8.638, 17.526], [5.648, 7.861, 23.811], [4.226, 1.058, 19.667], [0.351, 6.114, 21.853], [5.599, 9.615, 21.855], [4.654, 1.126, 16.093], [0.396, 4.362, 23.808], [8.125, 2.612, 22.05], [8.127, 6.112, 22.048], [10.067, 7.536, 16.407], [4.025, 6.018, 18.065], [5.547, 6.37, 15.2], [1.624, 4.151, 20.267], [2.958, 4.433, 18.716], [10.202, 9.163, 15.151], [2.892, 9.64, 18.698], [8.455, 4.362, 23.861], [0.019, 6.436, 19.676], [5.596, 2.613, 21.854], [3.207, 7.863, 23.862], [5.858, 3.549, 15.154], [8.104, 6.933, 15.568], [0.346, 2.611, 21.85], [9.601, 2.611, 23.438], [3.205, 4.363, 23.866], [4.211, 7.787, 19.748], [5.647, 4.361, 23.81], [9.603, 9.611, 23.441], [6.46, 9.59, 15.333], [9.6, 6.111, 23.438], [0.399, 0.863, 23.81], [8.107, 4.511, 18.468], [1.764, 4.362, 22.337], [2.877, 9.613, 22.051], [7.177, 5.292, 14.843], [5.599, 6.112, 21.854], [9.46, 8.153, 20.019], [9.505, 5.959, 17.815], [9.555, 4.563, 19.962], [8.457, 0.864, 23.865], [4.351, 9.613, 23.44], [7.014, 0.862, 22.34], [1.785, 7.409, 16.132], [0.621, 9.625, 19.633], [5.45, 6.181, 19.696], [10.356, 2.621, 15.018], [2.874, 2.613, 22.052], [2.878, 6.111, 22.051], [5.562, 2.611, 19.711], [5.647, 0.864, 23.812], [1.764, 0.862, 22.336], [8.02, 9.48, 19.356], [7.77, 1.781, 14.135], [8.126, 9.613, 22.057], [1.766, 7.862, 22.337], [2.269, 1.94, 15.586], [8.457, 7.86, 23.865], [0.398, 7.864, 23.809], [7.013, 4.362, 22.337], [6.874, 4.377, 20.162], [4.94, 9.644, 19.867], [0.246, 2.726, 19.71], [2.955, 1.13, 17.723], [0.229, 4.182, 16.409], [3.881, 2.941, 14.663], [5.315, 1.106, 13.411], [3.75, 8.204, 13.553], [0.211, 0.579, 15.244], [9.492, 7.296, 12.172], [4.476, 9.943, 14.735], [8.169, 4.121, 16.218], [3.452, 6.698, 15.11], [7.163, 1.873, 16.151], [7.711, 5.501, 12.973], [4.179, 8.36, 16.534], [9.514, 0.323, 19.442], [1.49, 5.813, 18.295], [2.875, 4.618, 15.522], [6.74, 6.108, 18.117], [8.807, 0.795, 16.439], [1.58, 7.778, 20.245], [6.902, 2.714, 18.155], [6.731, 8.017, 20.247], [6.116, 9.638, 18.261], [2.4, 10.321, 13.792], [6.752, 0.709, 20.237], [9.638, 3.074, 17.985], [6.472, 8.008, 16.662]]}, "structure_after_r2SCAN": {"cell_angstrom": [10.5, 10.5, 29.0], "elements": "Si O Si O O Si Si O Si O O O O Si O Si O O O O Si O Si O O Si Si Si O O O O Si O O Si O O O Si O O O Si O Si O O O O O O O Si Si O O O O O O O Si Si Si O Si O O Si O O O Hf O O O Hf Hf O Hf O O O O O O O O O O Hf O O O Hf O O O Hf O O O O O Hf O O O Hf O Hf O Hf Hf O Hf O O O O O Hf Hf O Hf Hf O O O Hf O Hf Hf O O Hf O O O Hf O Hf Hf Pa Pa Pa O O Pa O In O In Pa O O O O O O O O O O O O O O Pa", "tags": "00001100011011111111101000011110101011010100110101001100111000000000110012211121221212212221111111212211222122122122121112221111221221122122211111111111111111111111111111", "positions_angstrom": [[4.75, 7.036, 8.481], [2.42, 5.132, 5.735], [0.911, 1.338, 6.0], [9.968, 1.146, 5.231], [7.832, 0.606, 11.895], [7.302, 5.591, 9.151], [4.015, 5.354, 6.113], [6.361, 6.863, 8.691], [9.177, 10.267, 5.664], [10.449, 8.213, 9.884], [4.532, 0.182, 9.063], [8.077, 5.046, 7.834], [1.894, 3.142, 11.953], [3.649, 9.395, 9.666], [6.338, 4.435, 9.771], [10.583, 8.431, 11.502], [2.81, 4.853, 10.255], [1.458, 0.672, 17.001], [2.216, 8.897, 8.988], [1.56, 8.259, 12.159], [1.574, 4.696, 9.213], [4.184, 5.686, 7.722], [2.786, 9.257, 12.584], [8.884, 2.545, 7.946], [4.571, 6.675, 5.325], [6.017, 2.934, 6.088], [1.333, 4.062, 6.329], [6.98, 1.651, 12.827], [1.013, 8.687, 17.744], [10.129, 4.75, 12.111], [3.356, 9.878, 11.199], [9.097, 10.41, 7.304], [0.349, 3.438, 11.504], [2.568, 8.235, 5.344], [4.409, 2.903, 10.748], [8.727, 3.839, 6.973], [10.151, 9.952, 11.878], [6.581, 1.706, 9.785], [7.56, 3.459, 5.883], [8.982, 5.883, 11.8], [10.188, 4.301, 6.336], [6.782, 3.022, 11.959], [1.618, 2.688, 5.494], [0.97, 7.788, 8.697], [1.178, 6.205, 8.816], [9.334, 0.721, 11.31], [4.386, 8.223, 7.421], [10.03, 2.087, 11.851], [6.209, 0.022, 7.34], [9.509, 0.725, 9.711], [0.701, 8.116, 7.162], [10.209, 9.089, 5.144], [0.413, 3.795, 9.915], [3.293, 3.858, 11.459], [6.171, 10.5, 5.71], [0.667, 1.459, 7.6], [8.428, 5.924, 10.269], [3.95, 4.432, 12.812], [4.321, 7.856, 9.821], [5.818, 1.536, 5.249], [7.659, 10.104, 5.134], [1.819, 3.884, 7.85], [4.148, 8.184, 5.798], [5.887, 1.155, 8.45], [1.2, 8.951, 5.858], [4.926, 4.071, 5.696], [9.696, 1.158, 8.19], [5.078, 9.391, 5.209], [4.866, 4.849, 19.622], [6.015, 3.058, 10.542], [1.77, 10.483, 5.87], [5.759, 2.565, 7.659], [4.632, 3.299, 17.602], [4.888, 3.073, 23.069], [0.888, 10.077, 21.481], [2.026, 3.404, 17.686], [2.005, 1.483, 19.703], [3.147, 8.12, 17.736], [7.554, 8.323, 21.966], [10.937, 6.127, 14.962], [4.891, 6.572, 23.068], [3.745, 1.324, 23.491], [8.864, 8.932, 17.231], [6.187, 8.322, 23.438], [4.748, 1.5, 19.397], [0.89, 6.575, 21.48], [6.139, 10.076, 21.482], [5.073, 1.348, 15.97], [0.935, 4.823, 23.435], [8.664, 3.073, 21.677], [8.667, 6.574, 21.675], [10.548, 7.862, 16.113], [4.55, 6.517, 17.643], [5.922, 6.716, 15.038], [2.177, 4.605, 19.874], [3.429, 4.913, 18.188], [10.495, 9.482, 14.88], [3.41, 10.077, 18.419], [8.995, 4.824, 23.488], [0.518, 6.876, 19.357], [6.136, 3.074, 21.482], [3.746, 8.324, 23.49], [6.211, 3.856, 15.077], [8.464, 7.259, 15.273], [0.885, 3.072, 21.478], [10.14, 3.072, 23.065], [3.744, 4.824, 23.493], [4.766, 8.252, 19.341], [6.186, 4.822, 23.438], [10.143, 10.072, 23.069], [6.895, 9.976, 15.091], [10.139, 6.572, 23.066], [0.938, 1.324, 23.438], [8.587, 4.858, 18.154], [2.303, 4.824, 21.965], [3.416, 10.074, 21.678], [7.485, 5.521, 14.71], [6.139, 6.573, 21.481], [9.972, 8.597, 19.711], [10.04, 6.305, 17.493], [10.041, 4.988, 19.663], [8.997, 1.325, 23.493], [4.89, 10.074, 23.067], [7.553, 1.324, 21.967], [2.214, 7.846, 15.846], [1.114, 10.067, 19.28], [5.93, 6.605, 19.344], [10.768, 2.858, 14.684], [3.414, 3.074, 21.68], [3.417, 6.572, 21.678], [6.009, 3.109, 19.341], [6.186, 1.325, 23.44], [2.303, 1.323, 21.963], [8.561, 9.938, 19.036], [7.916, 1.982, 14.098], [8.665, 10.074, 21.684], [2.305, 8.323, 21.964], [2.723, 2.178, 15.295], [8.996, 8.321, 23.492], [0.937, 8.325, 23.436], [7.552, 4.823, 21.964], [7.349, 4.806, 19.821], [5.527, 10.111, 19.501], [0.753, 3.232, 19.384], [3.293, 1.55, 17.618], [0.518, 4.492, 16.027], [4.303, 3.3, 14.693], [5.467, 1.251, 13.308], [4.0, 8.453, 13.375], [0.65, 0.847, 14.974], [9.609, 7.333, 12.15], [4.759, 10.157, 14.544], [8.742, 4.588, 15.954], [3.843, 6.963, 14.964], [7.338, 1.589, 16.114], [7.778, 5.579, 12.805], [4.615, 8.808, 16.204], [10.024, 0.764, 19.164], [2.024, 6.354, 18.051], [3.261, 4.955, 15.654], [7.247, 6.476, 17.792], [9.206, 1.07, 16.261], [2.109, 8.25, 19.882], [7.353, 3.098, 17.829], [7.223, 8.512, 19.838], [6.701, 10.248, 17.806], [2.437, 10.45, 13.653], [7.288, 1.082, 19.876], [10.087, 3.449, 17.705], [6.987, 8.308, 16.386]]}, "run_times": ["melt and quench of 2 cells with the learned potential PET-MAD, 64 runs (170 atoms): 4,447 to 6,312 s each on 4 vCPUs (AMD EPYC).", "r²SCAN relaxation, 128 runs (170 atoms): 335 to 3,341 s each on 16 vCPUs (AMD EPYC, Intel Xeon).", "HSE06 single point, 4 runs (170 atoms): 583 to 734 s each on 16 vCPUs (AMD EPYC)."]}